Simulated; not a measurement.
{"formula": "CaPtIn5", "space_group": "P4/mmm", "property": "electric field gradients and quadrupole couplings", "method": {"name": "r²SCAN", "program": "dft", "known_error": "These runs use's own PAW data, which differ from the ground state's."}, "notes": ["The gradients are for atoms at rest. Vzz is the tensor's principal value of largest size. A coupling is the size of eQVzz/h, for the isotope's tabulated quadrupole moment Q (Stone, IAEA, INDC(NDS)-0833, 2021). A site's number counts its element's sites in the structure's order.", "Spin–orbit coupling is left out, which can move the gradients at and beside Pt and In. In our tests it moved some heavy elements' by next to nothing, and Bi's in Bi₂Se₃ by over half.", "At Ca, In1 and In2, a coarser mesh of k-points may change the gradient by up to a quarter, or by 0.04 × 10²¹ V/m² where it is small.", "We haven't compared a gradient at Pt with measurement, so the known error doesn't cover it."], "caution": "Some of these results are doubtful; see the notes after them.", "values": {"sites": {"Ca": {"Vzz_1e21_V_per_m2": 0.51, "asymmetry": 0.0, "isotope": "43Ca", "quadrupole_coupling_size_MHz": 0.507, "highest_NQR_line_MHz": 0.109}, "Pt": {"Vzz_1e21_V_per_m2": 2.41, "asymmetry": 0.0, "Vzz_axis": "along c"}, "In1": {"Vzz_1e21_V_per_m2": 4.74, "asymmetry": 0.0, "isotope": "115In", "quadrupole_coupling_size_MHz": 88.5, "highest_NQR_line_MHz": 14.8}, "In2": {"Vzz_1e21_V_per_m2": 17.4, "asymmetry": 0.3, "isotope": "115In", "quadrupole_coupling_size_MHz": 325, "highest_NQR_line_MHz": 53.7}}}, "structure": {"cell": {"a": 4.706, "c": 7.506}, "sites": [["Ca", "1a", 0, 0, 0], ["Pt", "1b", 0, 0, 0.5], ["In", "1c", 0.5, 0.5, 0], ["In", "4i", 0, 0.5, 0.298]], "relaxed_in": "r²SCAN", "starting_structure": "a calculated one from the Open Quantum Materials Database"}, "ground_state": {"method": "r²SCAN", "program": "dft", "energy_above_hull_meV_per_atom": 16, "magnetic_order": "none"}, "notes_on_the_results": {"notes": ["At Pt, a coarser mesh of k-points changes the gradient by 10%.", "By Löwdin's projections in the DFT code, Pt's d orbitals hold 9.07 electrons, and dxy + dx²−y² − (dxz + dyz)/2 − dz² is −0.04, with z along the axis of Vzz. These counts move charge from anions to cations, so they compare only between sites with like neighbours, and to about 0.03 electron. A positive imbalance makes Vzz more positive, but uneven p orbitals, which aren't counted, often outweigh it.", "The gradient at Pt is what is left of large parts that cancel."]}, "run_times": {"this_property": ["r²SCAN single point with electric field gradients (7 atoms, 2,366 k-points): 32 s on 4 vCPUs (Intel Xeon).", "r²SCAN single point with electric field gradients on a coarser k-mesh as a check (7 atoms, 1,210 k-points): 44 s on 4 vCPUs (Intel Xeon).", "r²SCAN single point (7 atoms, 512 k-points): 26 s on 4 vCPUs (AMD EPYC).", "Together these used 6.8 vCPU-minutes."]}}